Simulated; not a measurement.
{"formula": "LaSc8", "space_group": "I4/mmm", "property": "relaxed structure and formation energy", "method": {"name": "r²SCAN", "program": "dft", "known_error": "On alloys and other crystals with few anions or none in our tests, it missed measured formation enthalpies by 0.05 eV per atom and volumes by 1.5% on average. Its competing phases and elements may have used any of our builds. Put on one zero, their energies agreed within 0.13 meV per atom in nine of ten, but about one magnetic run in fifty ended in another state."}, "notes": ["A learned potential took the relaxation's first steps, and DFT finished it. No distortion of lower symmetry was looked for, except any that an order of spins or orbitals brings, so the crystal may be unstable against one.", "The hull is built from a list of measured and predicted phases of these elements, in the same method. Most of those were relaxed by a learned potential and then loosely by DFT, which in a few left the potential's cell as it was.", "In our tests the cohesive energies of 22 transition metals missed by 0.4 eV per atom on average, and a compound carries its elements' errors in proportion.", "The states at the Fermi level are averaged over about 0.1 eV.", "A label such as Sc1 counts that element's sites, in the structure's order.", "The formation energy is relative to double hcp La and hcp Sc (ferromagnetic in r²SCAN, unlike the real metal; the moments lower that metal by about 40 meV per Sc atom).", "Our list of phases has no other structure of this formula, so none was compared.", "r²SCAN can give a metal moments that are too large, or that the real one lacks, and can choose the wrong order."], "caution": "Some of these results are doubtful; see the notes after them.", "structure": {"cell": {"a": 10.536, "c": 4.272}, "sites": [["La", "2a", 0, 0, 0], ["Sc", "8h", 0.3251, 0.3251, 0], ["Sc", "8i", 0.3359, 0, 0]], "relaxed_in": "r²SCAN", "before_relaxation": {"source": "a calculated one from the Alexandria database", "space_group": "I4/mmm", "cell": {"a": 9.95, "c": 4.672}, "sites": [["La", "2a", 0, 0, 0], ["Sc", "8h", 0.3289, 0.3289, 0], ["Sc", "8i", 0.3367, 0, 0]]}}, "values": {"formation_energy_eV_per_atom": 0.099, "energy_above_hull_meV_per_atom": 99, "cohesive_energy_eV_per_atom": 3.92, "band_gap_eV": 0.0, "states_at_fermi_level_per_eV_per_atom": 1.16, "unenhanced_sommerfeld_coefficient_mJ_per_K2_per_mol_of_atoms": 2.72, "density_g_per_cm3": 3.49, "volume_Å3_per_atom": 26.35, "magnetic_order": "antiferromagnetic", "kind_of_order_is_decided_in_this_method": true, "net_moment_μB_per_formula_unit": 0.0, "dimensions_of_bonding": 3, "is_polar": false, "nearest_neighbours_Å": {"Sc–Sc": 3.09, "La–Sc": 3.37}, "neighbours": {"La": "12 Sc (8 at 3.37 and 4 at 3.54 Å) [cuboctahedron]", "Sc1": "10 Sc at 3.09 to 3.69 Å and 2 La at 3.37 Å [cuboctahedron]", "Sc2": "11 Sc at 3.25 to 3.46 Å and 1 La at 3.54 Å [cuboctahedron]"}, "lowest_mixture_of_other_formulas": [{"formula": "Sc", "share_of_atoms": 0.889}, {"formula": "La", "share_of_atoms": 0.111}], "energy_above_that_mixture_meV_per_atom": 99}, "notes_on_the_results": {"notes": ["In its magnetic order, a distortion shifts atoms by up to 0.06 Å, which is averaged out in the structure that is given."]}, "run_times": {"relaxation_and_ground_state": ["The learned potential PET-MAD, first guess at the structure, which DFT may not use (9 atoms): 16 s on 4 vCPUs (AMD EPYC).", "r²SCAN single point, 24 runs: from 9 s (9 atoms, 160 k-points, light settings) to 1.7 min (9 atoms, 160 k-points, spin-polarised, light settings) on 4 vCPUs, summing to 19 min.", "r²SCAN single point, 25 runs (spin-polarised): from 9 s (18 atoms, 80 k-points, light settings) to 3.3 min (36 atoms, 96 k-points) on 16 vCPUs (AMD EPYC), summing to 19 min.", "r²SCAN relaxation, 9 runs (spin-polarised): from 20 s (9 atoms, 160 k-points, 5 steps) to 15 min (36 atoms, 48 k-points, 15 steps) on 16 vCPUs (AMD EPYC), summing to 31 min.", "r²SCAN single point, 4 runs (9 atoms, 160 k-points, spin-polarised, light settings): 63 s to 6.2 min each on 4 vCPUs, summing to 13 min.", "r²SCAN single point, 5 runs (9 atoms, 160 k-points, spin-polarised, light settings): 45 s to 2.6 min each on 16 vCPUs (AMD EPYC), summing to 8.9 min.", "r²SCAN single point with band energies (36 atoms, 96 k-points, bands at 108 k-points, spin-polarised): 7.1 min on 16 vCPUs (AMD EPYC).", "Together these used 20 vCPU-hours."]}}